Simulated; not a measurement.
{"formula": "Ba6NiIn2", "space_group": "P2_1/c", "property": "electric field gradients and quadrupole couplings", "method": {"name": "r²SCAN", "program": "our DFT code", "known_error": "In our tests on 74 crystals, none a known magnet or with a U, 83 quadrupole couplings lay typically 10% from the measured ones, but small ones can be far off, and in four salts with nearly degenerate d orbitals Fe's Mössbauer splittings were mostly 1.6 to 3 times too large."}, "notes": ["The gradients are for atoms at rest. Vzz is the tensor's principal value of largest size. A coupling is the size of eQVzz/h, for the isotope's tabulated quadrupole moment Q (Stone, IAEA, INDC(NDS)-0833, 2021). A site's number counts its element's sites in the structure's order.", "Spin–orbit coupling is left out, which can move the gradients at and beside In. In our tests it moved some heavy elements' by next to nothing, and Bi's in Bi₂Se₃ by over half.", "The gradient at Ni is less sure than the known error says. In our repeats of gradients over 0.3 × 10²¹ V/m² that passed our other checks, our DFT code's and VASP's sizes differed by over a quarter at 17 of 48 sites of Ni and 12 of 44 of Ir, against 4% of all others.", "The gradients are those of the magnetic state, whose order, uneven filling of the orbitals or slight distortion can give a site a gradient or an asymmetry that the structure's symmetry forbids. Where it makes a site's atoms differ, the largest is given. An NQR line leaves out the hyperfine field of that order, which would split it.", "The remaining notes are on the crystal's structure and ground state.", "r²SCAN can give a metal moments that are too large, or that the real one lacks, and can choose the wrong order."], "caution": "Some of these results are doubtful; see the notes after them.", "values": {"sites": {"Ba1": {"Vzz_1e21_V_per_m2": 7.25, "asymmetry": 0.11, "isotope": "137Ba", "quadrupole_coupling_size_MHz": 41.4, "highest_NQR_line_MHz": 20.7}, "Ba2": {"Vzz_1e21_V_per_m2": -5.4, "asymmetry": 0.83, "isotope": "137Ba", "quadrupole_coupling_size_MHz": 30.8, "highest_NQR_line_MHz": 17.1}, "Ba3": {"Vzz_1e21_V_per_m2": -5.78, "asymmetry": 0.53, "isotope": "137Ba", "quadrupole_coupling_size_MHz": 33.0, "highest_NQR_line_MHz": 17.2}, "Ni": {"Vzz_1e21_V_per_m2": -1.67, "asymmetry": 0.8, "isotope": "61Ni", "quadrupole_coupling_size_MHz": 6.54, "highest_NQR_line_MHz": 3.6}, "In": {"Vzz_1e21_V_per_m2": -5.1, "asymmetry": 0.34, "Vzz_axis": "at 71° to its shortest bond (to Ba)", "isotope": "115In", "quadrupole_coupling_size_MHz": 95.3, "highest_NQR_line_MHz": 15.7}}}, "structure": {"cell": {"a": 8.036, "b": 8.936, "c": 14.085, "beta": 124.19}, "sites": [["Ba", "4e", 0.1188, 0.1928, 0.4445], ["Ba", "4e", 0.2616, 0.673, 0.4476], ["Ba", "4e", 0.3519, 0.0227, 0.2484], ["Ni", "2a", 0, 0, 0], ["In", "4e", 0.2138, 0.0981, 0.7478]], "relaxed_in": "r²SCAN", "starting_structure": "a calculated one from the Alexandria database"}, "ground_state": {"method": "r²SCAN", "program": "our DFT code", "energy_above_hull_meV_per_atom": 81, "magnetic_order": "ferromagnetic"}, "notes_on_the_results": {"notes": ["By Löwdin's projections, In's p orbital along the axis of Vzz holds 0.87 electrons, and the two across it 0.78 each on average. These counts move charge from anions to cations, so they compare only between sites with like neighbours, and to about 0.03 electron. In our tests an imbalance of under 0.2 electron followed the gradient poorly.", "At Ba1, Ba2, Ba3 and Ni, a coarser mesh of k-points may change the gradient by up to a quarter, or by 0.04 × 10²¹ V/m² where it is small.", "Where the asymmetry is near 1, Vzz's sign and axis say little."]}, "run_times": {"this_property": ["Our DFT code, r²SCAN single point with electric field gradients, 2 runs (18 atoms, spin-polarised): 3.0 min (240 k-points) and 5.5 min (120 k-points) on 16 vCPUs.", "Our DFT code, r²SCAN single point (18 atoms, 120 k-points, spin-polarised): 5.5 min on 16 vCPUs (Intel Xeon).", "Together these used 3.7 vCPU-hours."]}}